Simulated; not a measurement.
{"film": "amorphous In–Ga oxide (In:Ga = 1:1)", "defect": "one added F", "series": "Added F atoms in amorphous In–Ga oxide (In:Ga = 1:1), from site to site", "method": "Plane-wave PAW DFT in our DFT code, at the one k-point (¼, ¼, ¼) and at the film's own fixed lattice. r²SCAN found the structures, with the middle of a smooth cutoff at 330 eV in the searches and then at 540 eV. HSE06, DD-PBE0 and HISS are single points at those structures, at 510 eV. DD-PBE0 has 1/ε∞ = 0.275 of exact exchange, by the film's calculated ε∞, and HISS is a double range-separated hybrid. An even number of electrons was relaxed without spin, and then tested for a lower magnetic state in r²SCAN, but not in the hybrids. \"HSE06, relaxed\" is no single point, but has each structure converged again in HSE06. At each charge DFT relaxed starting structures about the site. Where a first round of those gave a form of the wanted sort, with an even number of electrons, a learned potential proposed more. The lowest form of that sort was taken, which needn't be the lowest in the cell. Where hops were searched, it then settled, step by step, into any lower minimum that it reaches with its charge kept, either over less than 0.2 eV or, if that minimum is no hop away, by a way no higher than its lowest hop. The film wasn't annealed about it. Only the ion F⁻ was searched, between the film's atoms or in the place of an O that it pushes out. The first starts lay within about 3.5 Å of the chosen O, and were followed wherever they relaxed to. A formation energy has the Fermi level at the same method's conduction edge, counts F from ½F₂ at rest, and has Kumagai and Oba's correction for a charge's images. The edges are from a 2×2×2 mesh through Γ. Electrons that spread over more than a quarter of the atoms are the band's, and give no value. Atoms' charges and spins, lengths and harmonic wavenumbers are r²SCAN's, the last with all but the defect's own atoms held. A free energy adds the ideal gases, those atoms' modes and an O₂'s spin states, less the chosen O's three modes for each O of the film that those atoms include or replace, and no other change in the film's vibrations or edges. To see whether the glass itself had relaxed, each of r²SCAN's forms was undone and relaxed, which can miss a gain. A form one hop away wasn't, and may include one. It's the end of a hop that was recorded, and others may end lower. In, Ga and Zn count as bonded to O, F or N within 2.65, 2.35 and 2.5 Å, and to Cl within 0.35 more. Two anions are bonded within 2.1 Å, or 2.3 with Cl. A metal's count of O leaves out an added O₂. Its bond to O is broken or made if it passes that length by 0.15 Å on both sides. Coordinates are in Å from the middle of the defect's anions, or from the O that has most of a lone hole, as are a form's distances to the chosen site and to other forms. The film's change leaves out any atom that is added or taken out, with its bonds.", "film's_making": "The film is modelled by 8 cubic, periodic and stoichiometric cells of 180 atoms, with no surface and no hydrogen of their own. A learned potential cooled each from a melt, at 10 K/ps from 1,900 to 700 K, at no pressure. r²SCAN relaxed the cells to zero pressure, though a cube keeps a shear stress of about 1 GPa, and aged them: it put a vacancy (neutral, and +2) or a proton at each O, or a hydride beside each metal atom, relaxed, undid that and relaxed again, and kept any form that was over 0.04 eV lower with no O–O or metal–metal bond. A wider search can still find lower ones. A sputtered or ALD film isn't made so, and its structure may differ.", "known_errors": "At 30 sites of ten such defects in three compositions, r²SCAN's search was repeated with up to twice the starts and other random shakes. Of their 55 forms, 51 kept their energy within 0.05 eV. The other four differed by 0.3 to 0.5 eV (20 to 35% of r²SCAN's mean gap), two each way, so a search can miss a lower form. In cells four times as large, relaxed again in r²SCAN at the lower cutoff and with no new search, 55 formation energies moved by 0.13 eV, and 39 levels by 0.12 (root mean squares; both about 9% of that gap). Those of charged added O, of two holes and of two trapped electrons moved by up to 0.5. At the same structures, 16 r²SCAN levels differed in VASP by 0.04 eV, and 47 formation energies by 0.08 (root mean squares; 3 and 6% of that gap).", "lab_check": "No energy or level of this defect in an amorphous film was compared with a measurement, so those and their trends with composition are unchecked. In crystals, the enthalpies of making ZnF₂ and GaF₃ from their metals' oxides and F₂, with O₂ given off, were compared with measured ones, at 298 K and with r²SCAN's harmonic modes. HSE06's were 2.5% off (0.05 eV for each F; a root mean square), within our bar of 0.2 eV, r²SCAN's and DD-PBE0's 3%, and HISS's 6%. HSE06's gap of amorphous InGaZnO₄ is 21% under measured ones, and DD-PBE0's and HISS's are 8 to 9% over.", "cell": {"atoms": "In36 Ga36 O108", "side_Å": 13.14, "film's_density_g/cm³": 6.02}, "site": "cell 1, site 124, an O that was chosen at random, apart from its cell's others", "cell's_gap_eV": {"r²SCAN": 1.6, "HSE06": 2.63, "DD-PBE0": 3.58, "HISS": 3.61, "HSE06, relaxed": 2.66}, "calculated_static_permittivity_in_the_correction": 12.9, "charges": [{"charge": "−1", "starting_structures": "54", "it_is": "a fluoride ion", "its_anions": [{"atom": "F", "its_metals_(and_how_many_O_each_has)": "Ga at 2.00 Å (4 O), Ga at 2.13 Å (5 O), In at 2.31 Å (5 O)", "Bader_charge_e": -0.8}], "from_the_chosen_site_Å": 2.25, "film's_change": {"furthest_move": "O by 1.18 Å", "move_over_0.5_Å": "5 O", "bonds_broken": "5 In–O and 2 Ga–O", "bonds_made": "3 In–O and 3 Ga–O"}, "atoms_within_3.5_Å_xyz": "F 0.00 0.00 0.00; Ga -0.78 -1.80 0.43; Ga -1.31 0.71 -1.53; In 1.69 1.58 -0.06; O -2.04 -1.12 -0.90; O -0.09 2.21 -1.16; O 2.55 -0.15 -0.89; O 2.07 0.05 1.77; O 0.93 -2.55 0.34; O -0.93 -1.29 2.24; Ga 2.39 -1.38 0.53; O -0.72 1.87 2.02; O -0.06 -0.19 -2.90; O -2.71 1.21 -0.26; In 0.36 0.30 3.06", "its_own_atoms'_wavenumbers_cm⁻¹": [392, 312, 218], "formation_energy_eV": {"r²SCAN": -3.08, "HSE06": -3.08, "DD-PBE0": -3.54, "HISS": -3.82, "HSE06, relaxed": -3.11}, "of_which_the_images'_correction_in_r²SCAN_eV": 0.03, "to_add_for_a_free_energy_eV": {"against": "1 bar of F₂", "100 °C": 0.33}}], "notes": ["At charge −1, this is the form into which it settled while its hops were searched, 0.06 eV under the first search's lowest in r²SCAN.", "At charge −1, the film doesn't go back once the defect is undone, but in r²SCAN stays 0.05 eV over where it began."], "note_on_the_runs": "A run of rough relaxations has up to four, with the time of all and the steps of the longest.", "run_times": ["rough r²SCAN relaxations of a search, in our DFT code, 18 runs (180 to 181 atoms): 136 to 1,494 s each on 4 vCPUs (AMD EPYC, Intel Xeon).", "relaxations with a learned potential, and not DFT (181 atoms): 6 s on one shared H100.", "r²SCAN relaxation and single point, in our DFT code, 4 runs (180 to 181 atoms): 156 to 329 s each on 8 vCPUs (AMD EPYC, Intel Xeon).", "single points in HSE06, DD-PBE0, HISS, with the search for lower states, in our DFT code, 2 runs (181 atoms): 45 to 52 s each on one H100.", "HSE06 relaxation and single point, in our DFT code, 2 runs (181 atoms): 25 to 29 s each on one H100.", "r²SCAN force constants by finite differences, in our DFT code, 3 runs (180 to 181 atoms): 221 to 693 s each on 8 vCPUs (AMD EPYC, Intel Xeon).", "the molecule F₂ in each method, with its modes, in our DFT code (2 atoms): 213 s on 8 vCPUs (Intel Xeon).", "rough r²SCAN relaxations of a search, in our DFT code (180 atoms): 9 s on one H200.", "r²SCAN relaxation and single point, in our DFT code (180 atoms): 14 s on one H200.", "single points in HSE06, DD-PBE0, HISS, with the search for lower states, in our DFT code (180 atoms): 38 s on one H200.", "HSE06 relaxation and single point, in our DFT code (180 atoms): 20 s on one H200.", "single points in r²SCAN, HSE06, DD-PBE0, HISS, with the search for lower states, in our DFT code (180 atoms): 132 s on one H200.", "single points in HSE06, with the search for lower states, in our DFT code (180 atoms): 41 s on one H200."]}